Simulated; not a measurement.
{"film": "amorphous SiO₂", "gas": "He", "method": "Plane-wave PAW DFT in VASP 6.6.1, at Γ, in fixed periodic cells with one neutral molecule or atom of the gas. The learned potential PET-MAD-S 1.6, with D3, proposed the sites and paths, and chose the optimiser's steps. Any structure here was then relaxed on r²SCAN+rVV10's own forces, with a cutoff of 400 eV and VASP's standard PAW datasets for most non-metals. Those settings also gave the vibrations, and leave multiple bonds such as N₂'s about 1% too long. Energies are single points at those structures, with more accurate datasets and a cutoff of 600 eV, in r²SCAN+rVV10, rev-vdW-DF2, PBE0-D3(BJ) and r²SCAN. The last lacks long-range dispersion, and any of them may prefer another site or path than the first's. Spin is assumed to be absent. Energies have no zero-point or thermal term, unless they say so.", "cells": "The film is modelled by 6 periodic cells, with no surface, which were chosen from 12 for a low energy, a wide gap and few dangling bonds. First the learned potential PET-MAD-S 1.6 quenched them from the melt at a median of about 80 K/ps, with springs to keep hot anions from pairing. r²SCAN, in an earlier build of our DFT code, then aged each by keeping whichever of over 100 local disturbances lowered it, and r²SCAN+rVV10 relaxed it to zero stress. This case tried 5 of them, with their atoms relaxed again in VASP.", "check_against_measurements": "This case is in a set that passed. r²SCAN+rVV10's medians, with zero-point energy, were compared with measurements by marks that were set beforehand. For He, Ne, H₂, O₂, Ar and N₂ in plain, melt-quenched amorphous SiO₂ they're 0.07 eV from silica glass's heats of solution on average, and five bind too strongly. That passes the mark of 0.1 eV, but is 64% of their mean size, so it shows little more than that they're small. SiO₂ of ordinary density that was built by bond switching does the same.", "known_errors": "These are in r²SCAN+rVV10, with percentages of the values' mean size. A case's cells scatter by 0.12 eV (33%) on average, as a standard deviation, so a median of five is itself rough. In cells of 22 films, nearly all of light elements, eight k-points, relaxing at the final settings, or single points in a second code (our DFT code) each moved the value by at most 0.006 eV (under 2%) on average, as did eight copies of the cell with one molecule, in the learned potential. A harder search from another seed found a site more than 0.05 eV lower in 1 of 30 cells, by 0.38 eV (57% of that one).", "film_alone": {"atoms_in_a_cell": {"O": 72, "Si": 36}, "density_g_per_cm3": 2.27, "median_gap_at_Γ_eV": {"r²SCAN+rVV10": 6.23, "rev-vdW-DF2": 5.43, "PBE0-D3(BJ)": 8.24, "r²SCAN": 6.36}}, "definitions": "A cell's energy of solution is that of moving one molecule or atom from the vacuum to the lowest site found in that cell, and is negative where it binds. The gas has to stay whole, with no new covalent bond, though it may bind to a metal's ion, and H₂O, NH₃, HF and H₂ to any cation. The potential relaxed it from dozens of starts in each cell, and r²SCAN+rVV10 from the lowest few of those. A real film also has rare sites that cells so small lack, which could hold the first of a gas more tightly. The gas's vibrations are harmonic, with the film held. One whose force constant is negative or under 0.05 eV/Å² is listed as soft, and is raised to that wherever it's used. The film's strain energy is that of its atoms as they stand, with the gas taken away, minus the relaxed film's. Two of the film's atoms count as bonded up to 0.33 Å beyond their covalent radii's sum, but not a metal to a metal, Si or Ge, nor two cations that only share an edge. A bond is listed as broken or made only if their distance also changes by more than 0.5 Å.", "cells_with_a_value": 5, "median_energy_of_solution_eV": {"r²SCAN+rVV10": -0.04, "rev-vdW-DF2": -0.05, "PBE0-D3(BJ)": -0.05, "r²SCAN": -0.01}, "methods_with_dispersion_agree": {"on_the_sign": true, "spread_eV": 0.01}, "r²SCAN+rVV10's_median_with_the_gas's_zero-point_energy_eV": -0.03, "by_cell": {"cell 1": {"energy_above_the_free_gas_eV": {"r²SCAN+rVV10": -0.04, "rev-vdW-DF2": -0.05, "PBE0-D3(BJ)": -0.06, "r²SCAN": -0.01}, "r²SCAN+rVV10": {"zero-point_energy_above_the_free_gas's_eV": 0.01, "gas's_wavenumbers_per_cm": ["soft", 70, 80], "nearest_contacts_Å": "He···O 3.05, He···O 3.13, He···O 3.23, He···O 3.29, He···O 3.43, He···O 3.57", "gas's_Bader_charge": -0.01, "from_its_centre_to_the_untouched_film's_nearest_atom_Å": 3.05, "film's_largest_move_Å": "O 0.01", "film's_strain_energy_eV": 0.0, "film's_bonds_changed": "none", "film's_atoms_within_4_Å_of_that_centre": "O 0.15 -2.50 1.75; O -2.74 -0.31 -1.48; O 2.18 2.29 -0.67; O 2.06 1.80 1.83; O 0.20 -3.34 -0.73; O 2.36 -2.64 0.46; O -2.64 1.31 2.04; Si 0.96 -3.40 0.67; O -1.78 -1.01 2.95; O -2.51 -2.59 -0.16; O 2.73 -0.75 2.31; O -1.42 -2.26 -2.51; Si -2.71 -1.91 -1.61; Si 2.35 0.68 2.95; Si -1.09 -2.47 2.78; O -3.36 2.00 -0.36; Si 3.41 -1.66 1.16; Si 2.58 2.91 0.78; O 1.56 1.70 -3.26"}}, "cell 2": {"energy_above_the_free_gas_eV": {"r²SCAN+rVV10": -0.04, "rev-vdW-DF2": -0.06, "PBE0-D3(BJ)": -0.05, "r²SCAN": 0.0}, "r²SCAN+rVV10": {"zero-point_energy_above_the_free_gas's_eV": 0.01, "gas's_wavenumbers_per_cm": ["soft", "soft", "soft"], "nearest_contacts_Å": "He···O 3.23, He···O 3.31, He···O 3.37, He···O 3.38, He···O 3.46, He···O 3.47", "gas's_Bader_charge": 0.0, "from_its_centre_to_the_untouched_film's_nearest_atom_Å": 3.23, "film's_largest_move_Å": "O 0.02", "film's_strain_energy_eV": 0.0, "film's_bonds_changed": "none", "film's_atoms_within_4_Å_of_that_centre": "O -2.61 1.81 0.61; O 1.21 3.07 0.22; O 1.75 -1.47 2.48; O -1.53 2.56 -1.60; O -0.23 -3.02 1.69; O 2.94 1.55 -1.00; O -3.00 -0.56 1.64; Si 1.38 -2.88 1.77; O 2.00 -3.06 0.29; Si -2.97 1.00 1.95; Si 2.09 2.94 -1.12; Si -2.93 2.26 -0.91; O -1.84 1.33 3.05; O 0.99 2.97 -2.32"}}, "cell 3": {"energy_above_the_free_gas_eV": {"r²SCAN+rVV10": -0.04, "rev-vdW-DF2": -0.05, "PBE0-D3(BJ)": -0.06, "r²SCAN": -0.01}, "r²SCAN+rVV10": {"zero-point_energy_above_the_free_gas's_eV": 0.02, "gas's_wavenumbers_per_cm": ["soft", 70, 120], "nearest_contacts_Å": "He···O 3.06, He···O 3.07, He···O 3.10, He···O 3.14, He···O 3.23, He···Si 3.42", "gas's_Bader_charge": -0.01, "from_its_centre_to_the_untouched_film's_nearest_atom_Å": 3.05, "film's_largest_move_Å": "O 0.01", "film's_strain_energy_eV": 0.0, "film's_bonds_changed": "none", "film's_atoms_within_4_Å_of_that_centre": "O 2.99 -0.39 -0.54; O -1.83 2.41 -0.52; O 1.49 -2.69 -0.38; O -2.75 0.61 1.38; O -1.92 -1.84 1.84; Si -2.48 2.15 0.96; Si -2.42 -0.49 2.54; Si 2.98 -1.99 -0.34; O -1.23 0.14 3.40; O 2.04 -0.61 2.94; O 2.40 1.01 -2.58; O -1.46 2.89 1.98; Si 0.81 -3.63 0.77; O 1.14 -2.95 2.22; O 1.81 2.03 2.77; O -0.43 -2.76 -2.75; O -0.79 -3.82 0.64; Si 3.59 0.73 -1.54"}}, "cell 4": {"energy_above_the_free_gas_eV": {"r²SCAN+rVV10": -0.04, "rev-vdW-DF2": -0.05, "PBE0-D3(BJ)": -0.05, "r²SCAN": -0.01}, "r²SCAN+rVV10": {"zero-point_energy_above_the_free_gas's_eV": 0.01, "gas's_wavenumbers_per_cm": ["soft", "soft", 90], "nearest_contacts_Å": "He···O 3.07, He···O 3.26, He···O 3.31, He···O 3.31, He···O 3.43, He···O 3.54", "gas's_Bader_charge": 0.0, "from_its_centre_to_the_untouched_film's_nearest_atom_Å": 3.07, "film's_largest_move_Å": "O 0.01", "film's_strain_energy_eV": 0.0, "film's_bonds_changed": "none", "film's_atoms_within_4_Å_of_that_centre": "O -2.99 -0.65 -0.27; O 1.94 2.55 -0.63; O -1.93 -2.27 1.43; O -2.68 1.45 1.31; O 2.73 1.37 1.56; O -0.78 0.89 -3.33; Si -2.77 -2.21 0.07; O 0.34 -2.43 2.63; Si 3.16 1.74 0.07; O -2.22 2.34 -1.69; O 3.65 0.41 -0.75; O -2.07 -3.00 -1.13; Si -3.74 0.42 0.69; O 2.07 -0.44 3.29; O -0.26 3.92 -0.72"}}, "cell 5": {"energy_above_the_free_gas_eV": {"r²SCAN+rVV10": -0.04, "rev-vdW-DF2": -0.05, "PBE0-D3(BJ)": -0.05, "r²SCAN": 0.0}, "r²SCAN+rVV10": {"zero-point_energy_above_the_free_gas's_eV": 0.01, "gas's_wavenumbers_per_cm": ["soft", 60, 110], "nearest_contacts_Å": "He···O 3.04, He···O 3.07, He···O 3.25, He···O 3.29, He···O 3.30, He···O 3.32", "gas's_Bader_charge": -0.01, "from_its_centre_to_the_untouched_film's_nearest_atom_Å": 3.03, "film's_largest_move_Å": "O 0.02", "film's_strain_energy_eV": 0.0, "film's_bonds_changed": "none", "film's_atoms_within_4_Å_of_that_centre": "O 0.62 -0.70 2.89; O -0.10 0.68 -2.99; O -1.80 -1.22 2.42; O -1.28 2.81 -1.15; O 3.19 -0.32 -0.77; O -2.57 0.69 -1.98; O 1.89 1.72 2.13; Si 1.97 0.20 2.77; Si -2.68 2.01 -1.07; O 2.94 -0.68 1.84; O -3.09 1.72 0.47; O 0.81 -3.12 -1.53; O 2.21 1.59 -2.36; Si -1.68 0.62 -3.34; Si 3.54 -1.28 0.47; Si 3.36 1.19 -1.32; Si -0.56 -1.68 3.38; O 3.23 2.21 -0.10; Si 0.98 1.84 -3.33"}}}, "run_times": ["r²SCAN+rVV10 relaxation and vibrations of the free gas, in VASP (1 atoms): 45 s on 16 vCPUs (AMD EPYC).", "single points in r²SCAN+rVV10, then rev-vdW-DF2, then r²SCAN, then PBE0-D3(BJ), in VASP, 16 runs (1 to 109 atoms): 185 to 2,136 s each on 16 vCPUs (AMD EPYC, Intel Xeon).", "r²SCAN+rVV10 relaxation of the film alone, in VASP, 5 runs (108 atoms): 171 to 280 s each on 16 vCPUs (AMD EPYC, Intel Xeon).", "the search for sites and paths with the learned potential PET-MAD-S 1.6, 5 runs (109 atoms): 808 to 1,801 s each on 16 vCPUs (AMD EPYC, Intel Xeon).", "r²SCAN+rVV10 relaxation of the gas at a site, in VASP, 20 runs (109 atoms): 152 to 479 s each on 16 vCPUs (AMD EPYC, Intel Xeon).", "r²SCAN+rVV10 search for the saddle at a top, in VASP, 20 runs (109 atoms): 246 to 968 s each on 16 vCPUs (AMD EPYC, Intel Xeon).", "r²SCAN+rVV10 relaxations from both sides of the highest top, in VASP, 5 runs (109 atoms): 670 to 1,083 s each on 16 vCPUs (AMD EPYC, Intel Xeon).", "single points in r²SCAN+rVV10, in VASP, 10 runs (108 atoms): 205 to 369 s each on 16 vCPUs (AMD EPYC, Intel Xeon).", "r²SCAN+rVV10 vibrations of the gas in the held film, in VASP, 10 runs (109 atoms): 263 to 462 s each on 16 vCPUs (AMD EPYC, Intel Xeon)."]}